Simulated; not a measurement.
{"formula": "Bi3Ga5O12", "space_group": "Ia-3d", "property": "Bader charges", "method": {"name": "r²SCAN, with Bader's analysis of the density", "program": "our DFT code", "known_error": "In our tests on over 100 crystals, our DFT code's and VASP's mean charges of an element differed by 0.01 e in the median, and by about 0.3 e at most, in perchlorates, where our DFT code's match a calculation with all the electrons."}, "notes": ["Sites are numbered by element in the order of the structure's list, and are given only where an element's atoms differ by 0.05 e or more.", "A Bader charge is not an oxidation state: in a salt it's usually smaller, and in an alloy it also counts how the atoms share the space.", "Our own script averages the atoms' charges, and gives any maximum of the density on a bond between two like atoms of a non-metal or metalloid to those atoms.", "The values leave out spin–orbit coupling.", "The remaining notes are on the crystal's structure and ground state.", "With spin–orbit coupling a gap in r²SCAN is usually too narrow, so it needn't be nearer the real one than the gap without."], "caution": "The crystal's structure or ground state is in some doubt; see the notes after the results.", "structure": {"cell": {"a": 12.534}, "sites": [["Bi", "24c", 0.125, 0, 0.25], ["Ga", "16a", 0, 0, 0], ["Ga", "24d", 0.375, 0, 0.25], ["O", "96h", 0.0311, 0.0514, 0.6478]], "relaxed_in": "r²SCAN", "starting_structure": "a calculated one from the Alexandria database"}, "values": {"mean_charges_e": {"Bi": 2.0, "Ga": 1.95, "O": -1.31}, "charges_of_unlike_sites_e": {"Ga1": 2.03, "Ga2": 1.9}, "mean_basin_volumes_Å3": {"Bi": 16.5, "Ga": 8.2, "O": 13.0}}, "ground_state": {"method": "r²SCAN", "program": "our DFT code", "energy_above_hull_meV_per_atom": 25, "magnetic_order": "none"}, "notes_on_the_results": {"notes": ["The remaining notes are on the crystal's structure and ground state.", "The ground state's band edges weren't searched for again with spin–orbit coupling, so its gap with that may be too wide.", "Without spin–orbit coupling, a wide gap in r²SCAN of an oxide of Bi is typically within about 10% of the measured edge of absorption."]}, "run_times": {"this_property": ["Our DFT code, r²SCAN single point with Bader charges (80 atoms, 4×4×4 k-mesh): 37 s on 16 vCPUs (AMD EPYC)."]}}